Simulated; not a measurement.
{"formula": "BiAuF8", "space_group": "P2_1/m", "property": "refractive index and optical absorption", "method": {"name": "r²SCAN+rVV10 by independent particles, moved to HSE06's gap, without excitons, local fields, phonons or spin–orbit coupling", "program": "dft", "known_error": "In our tests on 54 crystals with direct gaps over 1.2 eV, it missed the refractive index measured below the gap by 3% on average, while Abbe numbers were about a quarter too high, and absorption near the edge was often only half the measured."}, "notes": ["If p, d or f levels of Bi and Au form a band edge, spin–orbit coupling mixes them, which can brighten a weak or forbidden transition, though not one that parity forbids.", "If this gap lies between the filled and the empty d levels of Au, excitations within that shell can absorb light far below it.", "The onsets share the error of HSE06's gap. In our one test on a compound with trivalent Cu, Ag or Au, the mixed-valent AgO, HSE06's gap was a few tenths of an eV narrower than the measured one, though it often overstates other metals' gaps between d levels.", "Coordinates of k are in the reciprocal axes of the conventional cell.", "The remaining notes are on the crystal's structure and ground state.", "In our tests on compounds of Rh, Ir, Pd, Pt or Au with oxygen or a halogen, the gap in r²SCAN+rVV10 was typically 30 to 50% narrower than HSE06's, which may itself be too wide."], "caution": "Some of these results are doubtful; see the notes after them.", "values": {"refractive_index_at_long_wavelengths": 1.96, "electronic_permittivity": 3.85, "refractive_index_at_589_nm": 2.11, "refractive_index_at_589_nm_by_polarisation": {"along b": 2.0, "at 24° from a": 2.02, "at 39° from c": 2.3}, "birefringence_at_long_wavelengths": 0.157, "birefringence_at_589_nm": 0.305, "abbe_number": null, "onset_of_direct_absorption_at_1_per_μm_eV": 2.7, "onset_above_band_gap_eV": 0.04, "onset_of_direct_absorption_at_10_per_μm_eV": 2.83, "direct_absorption_at_589_nm_per_μm": 0, "efficiency_of_an_ideal_solar_cell_0.5_μm_thick_by_direct_absorption_percent": 8.6}, "structure": {"cell": {"a": 6.25, "b": 6.567, "c": 7.088, "beta": 105.66}, "sites": [["Bi", "2e", 0.0785, 0.25, 0.4196], ["Au", "2e", 0.6973, 0.25, 0.8078], ["F", "2e", 0.4404, 0.25, 0.8982], ["F", "2e", 0.5081, 0.25, 0.5467], ["F", "2e", 0.8863, 0.25, 0.0713], ["F", "2e", 0.9712, 0.25, 0.7278], ["F", "4f", 0.1977, 0.5326, 0.6037], ["F", "4f", 0.2958, 0.0412, 0.1957]], "relaxed_in": "r²SCAN+rVV10", "starting_structure": "a guess, made by putting other elements into another crystal's structure, and relaxing or resizing it with learned potentials"}, "ground_state": {"method": "r²SCAN+rVV10", "program": "dft", "energy_above_hull_meV_per_atom": 0, "magnetic_order": "none"}, "notes_on_the_results": {"notes": ["Every transition is moved up by 0.92 eV, which makes the least direct gap 2.70 eV, as in HSE06. The band gap in HSE06 is 2.67 eV, and without phonons nothing is absorbed between the two.", "The transition across r²SCAN+rVV10's least direct gap, at a point near k = (0.43, 0, 0.17), is weak: its Kane energy 2|p|²/m is 0.11 eV, as a mean over polarisations. The first transition at that point whose mean Kane energy is 1 eV or more lies 2.56 eV higher.", "The polarisations' onsets lie close together: their spread, from where one reaches 1 per μm to where all do, is 0.06 eV.", "Up to 10 eV, the mean ε₂, smoothed, has 5 peaks, of which the lowest in energy and the most prominent are 3.2 at 3.0 eV, 3.2 at 5.5 eV, 5.5 at 6.6 eV and 2.8 at 9.1 eV.", "The mean index rises by 0.2203 from 656 to 486 nm, for an Abbe number of 5.1, which doesn't count, since the crystal absorbs at or near those wavelengths.", "Sunlight (AM1.5G) offers 4.3 mA/cm² above the band gap of 2.67 eV, of which a film 500 nm thick on a mirror, with no reflection at its front, absorbs 3.9. With only the radiative loss of a perfect absorber with that gap, a film's efficiency would be 8.6%.", "Spin–orbit coupling, which is left out, widens the least direct gap by 0.06 eV, and may move the onsets by as much.", "In hindsight, the test on AgO probably shows no error of HSE06's."]}, "run_times": {"this_property": ["HSE06 single point with band energies (20 atoms, 36 k-points, bands at 10 k-points): 36 s on 16 vCPUs (AMD EPYC).", "r²SCAN+rVV10 single point with independent-particle optics, 2 runs (20 atoms, 60 k-points): 36 s (1 k-point for the optics, 29 empty bands) and 19 min (61 empty bands) on 4 vCPUs (AMD EPYC).", "Together these used 89 vCPU-minutes."]}}